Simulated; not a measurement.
{"formula": "Y6Mg23S", "space_group": "Fm-3m", "property": "optical response and colour of a metal", "method": {"name": "r²SCAN", "program": "dft", "known_error": "In our tests on 21 metals, its reflectance near 633 nm missed the measured one by 4 percentage points in the median, but by 19 to 28 in copper, TiN and AuAl₂, and in an earlier test by 38 in VN."}, "notes": ["The spectrum is that of independent particles, without local fields or spin–orbit coupling. The free electrons' damping isn't calculated, but taken as 0.1 eV. The transitions between bands are smeared by 0.1 eV, and their lifetimes, which would smooth peaks and dips, are left out.", "A reflectance is a flat surface's at normal incidence, and the colour is that of its mirror reflection in daylight. They and ε are means over polarisations. The film is free-standing and has that mean ε, and the sunlight is AM1.5G. The sphere is far smaller than the wavelength, and a value for a range is a mean over photon energy. The dip is the lowest clear local minimum from 390 to 750 nm, and its place is only rough.", "The lowest plasmon is taken as the first energy at which ε₁ rises through zero with an ε₂ under 2, or under 5 if that zero is sharp. The strongest peak of energy loss can lie far higher. Over 8 eV ε₁ often grazes zero, so the plasmon can be many eV wide, and another zero could have counted. Its energy hasn't been tested against measurement."], "structure": {"cell": {"a": 14.231}, "sites": [["Y", "24e", 0.3048, 0, 0], ["Mg", "4a", 0, 0, 0], ["Mg", "24d", 0, 0.25, 0.25], ["Mg", "32f", 0.1207, 0.1207, 0.1207], ["Mg", "32f", 0.3305, 0.3305, 0.3305], ["S", "4b", 0.5, 0.5, 0.5]], "relaxed_in": "r²SCAN", "starting_structure": "a guess, made by putting other elements into another crystal's structure, and relaxing or resizing it with learned potentials"}, "values": {"unscreened_plasma_energy_of_free_electrons_eV": 2.36, "lowest_plasmon_eV": 11.4, "interband_onset_eV": null, "reflectance_percent": {"450 nm": 71, "550 nm": 67, "633 nm": 67, "650 nm": 68}, "permittivity_at_633_nm": {"ε1": -12, "ε2": 21}, "dip_in_reflectance": {"wavelength_nm": 700, "reflectance_percent": 66}, "interband_ε2": {"0.5 eV": 72, "0.75 eV": 75, "1 eV": 63, "1.25 eV": 44, "1.5 eV": 27, "2 eV": 21, "3 eV": 7.6, "5 eV": 2.8}, "plasmonic_quality_−ε1/ε2_at_633_nm": 0.57, "colour_CIELAB": {"L*": 86, "a*": 1, "b*": -2, "C*": 3}, "sunlight_absorbed_by_an_opaque_piece_percent": 30, "daylight_through_a_10_nm_film_percent": 21, "absorption_of_a_small_sphere_in_water_um2_per_um3": {"400 to 700 nm": 14, "700 to 1350 nm": 3.8}, "mean_interband_ε2_from_800_to_2500_nm": 56}, "ground_state": {"method": "r²SCAN", "program": "dft", "energy_above_hull_meV_per_atom": 0, "magnetic_order": "none"}, "notes_on_the_results": {"notes": ["The mean ε₁ first rises through zero at 0.44 eV, but with an ε₂ of 81 that is too damped to count as a plasmon. The lowest zero that is sharp, or has little loss, is the plasmon at 11.40 eV.", "The mean ε₂ of the transitions between bands is already over 1 at 0.3 eV, the lowest energy that is looked at, so no onset is given. A clear window, in which it stays under 1 just above the plasmon, is looked for only where the plasmon lies under 5 eV.", "The absorption of a small sphere of it in water has no strong, clear peak between 0.5 and 5 eV, but rises to 183 μm² per μm³ by 5 eV. The sphere's plasmon needs ε₁ near −3.5 and a small ε₂."]}, "run_times": {"this_property": ["r²SCAN single point with independent-particle optics (30 atoms, 5×5×5 k-mesh, 382 bands, k·p interpolation between the k-points): 48 s on 16 vCPUs (AMD EPYC)."]}}